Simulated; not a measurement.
{"formula": "V3S5", "space_group": "P1", "property": "magnetic ground state among collinear orders", "method": {"name": "r²SCAN", "program": "dft", "known_error": "On insulators without a U in our tests, it told rightly whether a magnet has a net moment or is an antiferromagnet in 124 of 135, missed measured ordered moments by 0.4 μB on average, and gave an order to 9 of 22 that really have none."}, "notes": ["The moments are spins alone, and a site's is that within a sphere whose radius is about 0.4 of its atom's shortest bond.", "A label such as V1 counts that element's sites, in the structure's order."], "caution": "Some of these results are doubtful; see the notes after them.", "structure": {"cell": {"a": 5.58, "b": 7.112, "c": 7.832, "alpha": 110.81, "beta": 97.18, "gamma": 104.92}, "sites": [["V", "1a", 0, 0, 0], ["V", "1a", 0.0706, 0.2906, 0.8008], ["V", "1a", 0.1991, 0.3955, 0.3934], ["V", "1a", 0.4132, 0.8018, 0.7985], ["V", "1a", 0.6074, 0.1938, 0.1935], ["V", "1a", 0.7991, 0.598, 0.5958], ["S", "1a", 0.0444, 0.652, 0.8916], ["S", "1a", 0.1024, 0.9419, 0.7042], ["S", "1a", 0.2411, 0.0559, 0.2921], ["S", "1a", 0.3028, 0.3406, 0.1008], ["S", "1a", 0.4331, 0.4503, 0.6922], ["S", "1a", 0.4956, 0.7368, 0.498], ["S", "1a", 0.6396, 0.852, 0.0927], ["S", "1a", 0.7032, 0.1453, 0.8995], ["S", "1a", 0.8427, 0.2525, 0.4946], ["S", "1a", 0.9007, 0.5401, 0.3025]], "relaxed_in": "r²SCAN", "starting_structure": "a guess, made by putting other elements into another crystal's structure, and relaxing or resizing it with learned potentials"}, "values": {"magnetic_order": "antiferromagnetic", "kind_of_order_is_decided_in_this_method": true, "net_moment_μB_per_formula_unit": 0.0, "site_moments_μB": {"V1": [0.46, -0.46], "V2": [1.86, -1.86], "V4": [0.8, -0.8], "V5": [0.75, -0.75], "V6": [1.03, -1.03], "S1": [0.05, -0.05], "S2": [0.06, -0.06], "S3": [0.03, -0.03], "S9": [0.05, -0.05], "S10": [0.04, -0.04]}, "list_of_orders": [{"order": "spins opposed in all of the V4–V5 pairs at 3.12 Å, all of the V4–V6 pairs at 3.18 Å, none of the V3–V5 pairs at 3.19 Å, half of the V3–V6 pairs at 3.23 Å, none of the V3–V4 pairs at 3.27 Å, all of the V2–V4 pairs at 4.34 Å, none at 4.36 Å, all of the V2–V5 pairs at 4.36 Å, none at 4.38 Å and all of the V2–V6 pairs at 4.86 Å", "energy_meV_per_magnetic_atom": -2.9}, {"order": "parallel spins on V2, V3 and V6 with V1 opposed", "energy_meV_per_magnetic_atom": 0}, {"order": "spins opposed in all of the V4–V5 pairs at 3.12 Å, all of the V4–V6 pairs at 3.18 Å, none of the V3–V5 pairs at 3.19 Å, none of the V3–V6 pairs at 3.23 Å, all of the V3–V4 pairs at 3.27 Å, all of the V2–V4 pairs at 4.34 Å, all at 4.36 Å, none of the V2–V5 pairs at 4.36 Å, none at 4.38 Å and all of the V2–V6 pairs at 4.86 Å", "energy_meV_per_magnetic_atom": 0.7}]}, "ground_state": {"method": "r²SCAN", "program": "dft", "energy_above_hull_meV_per_atom": 55}, "notes_on_the_results": {"notes": ["By their coarse meshes of k-points, the list's energies can be several meV off.", "Another structure of this formula, one from the Materials Project in space group P-1, lies 30 meV per atom below the crystal.", "Spins are opposed in all of the V4–V5 pairs at 3.16 Å and in all of the V4–V6 pairs at 3.18 Å. The pairs that S bridges at over 140° are V–S–V at 4.84 Å (177°), half opposed; and V–S–V at 4.86 Å (175°), all opposed.", "This is the lowest state found from 35 collinear starts. The list's distances and energies, per magnetic atom, are from rougher runs with fewer k-points, on the structure relaxed from parallel spins. The order that ends lowest has all of V4–V5 at 3.12 Å, all of V4–V6 at 3.18 Å, all of V2–V4 at 4.34 Å, none at 4.36 Å, all of V2–V5 at 4.36 Å, none at 4.38 Å and all of V2–V6 at 4.86 Å opposed. With the two compared states relaxed and with the full k-points, this state lies 8.3 meV per magnetic atom below the state whose large V spins are parallel. The list leaves out further states, from +0.7 up. The atoms that count as magnetic here are 2/3 of the V.", "Calculated moments can open a gap as narrow as this crystal's in one that is really a metal, as r²SCAN's do in TaSe₂, though a real gap may also be wider."]}}